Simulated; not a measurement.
{"formula": "PaUO4", "space_group": "P4/mmm", "property": "relaxed structure and formation energy", "method": {"name": "r²SCAN+U (U = 1 eV on uranium)", "program": "dft", "known_error": "On oxides and halides of Ce and uranium in our tests, it missed measured formation enthalpies by 0.04 eV per atom on average."}, "notes": ["A learned potential took the relaxation's first steps, and DFT finished it. No distortion of lower symmetry was looked for, except any that an order of spins or orbitals brings, so the crystal may be unstable against one.", "The values with spin–orbit coupling rest on a further run, with no atom moved and the spins started along c. All the others leave it out.", "The hull is built from a list of measured and predicted phases of these elements, in the same method. Most of those were relaxed by a learned potential and then loosely by DFT, which in a few left the potential's cell as it was.", "The energies of the metals with a U, and of O₂, F₂ and Cl₂, each have a shift that is fitted to measured formation enthalpies.", "Few compounds of Pa have been made, so a missing competing phase is likelier than usual.", "A partly filled 5f shell has several states in r²SCAN, and a calculation can end in one that is up to 0.1 eV per atom above the lowest, with another gap and another ranking of the magnetic orders.", "The moments on protactinium and uranium are the spins alone, without the orbital moment, which opposes the spin and is usually as large or larger. The real moments on protactinium and uranium, and their order, may be quite different, or they may vanish.", "Protactinium and uranium have no stable isotopes, so this crystal is radioactive.", "The formation energy isn't corrected for spin–orbit coupling.", "r²SCAN+U can choose the wrong magnetic order, or give one to a crystal that really has none."], "caution": "Some of these results are doubtful; see the notes after them.", "structure": {"cell": {"a": 3.869, "c": 5.497}, "sites": [["Pa", "1a", 0, 0, 0], ["U", "1d", 0.5, 0.5, 0.5], ["O", "4i", 0, 0.5, 0.2379]], "relaxed_in": "r²SCAN+U (U = 1 eV on uranium)", "before_relaxation": {"source": "a guess, made by putting other elements into another crystal's structure, and relaxing or resizing it with learned potentials", "space_group": "P4/mmm", "cell": {"a": 3.842, "c": 5.471}, "sites": [["Pa", "1a", 0, 0, 0], ["U", "1d", 0.5, 0.5, 0.5], ["O", "4i", 0, 0.5, 0.2411]]}}, "values": {"formation_energy_eV_per_atom": -3.842, "energy_above_hull_meV_per_atom": 0, "band_gap_eV": 0.0, "states_at_fermi_level_per_eV_per_atom": 0.14, "unenhanced_sommerfeld_coefficient_mJ_per_K2_per_mol_of_atoms": 0.34, "density_g_per_cm3": 10.76, "volume_Å3_per_atom": 13.71, "magnetic_order": "ferromagnetic", "kind_of_order_is_decided_in_this_method": true, "net_moment_μB_per_formula_unit": 3.0, "band_gap_with_spin_orbit_eV": 0.0, "states_at_fermi_level_with_spin_orbit_per_eV_per_atom": 0.19, "dimensions_of_bonding": 3, "is_polar": false, "nearest_neighbours_Å": {"Pa–O": 2.33, "U–O": 2.41}, "neighbours": {"Pa": "8 O at 2.33 Å [PaO₈ cube]", "U": "8 O at 2.41 Å [UO₈ cube]", "O": "2 Pa at 2.33 Å and 2 U at 2.41 Å"}, "shortest_distances_of_other_pairs_Å": {"Pa–Pa": 3.87, "U–U": 3.87, "Pa–U": 3.88}, "lowest_mixture_of_other_formulas": [{"formula": "Pa2U3O10", "space_group": "C2/m", "share_of_atoms": 0.625, "formation_energy_eV_per_atom": -3.815, "structure_is_by_analogy": true}, {"formula": "Pa2UO6", "space_group": "P-3m1", "share_of_atoms": 0.375, "formation_energy_eV_per_atom": -3.876, "structure_is_from": "Alexandria"}], "energy_above_that_mixture_meV_per_atom": -4}, "notes_on_the_results": {"notes": ["The states at the Fermi level are averaged over about 0.1 eV. Its bands overlap so little that this average may be what gives it most of them, so they and the Sommerfeld coefficient are only rough.", "Through its 8 O, Pa shares edges with 4 Pa and 8 U. Through its 8 O, U shares edges with 8 Pa and 4 U.", "The formation energy is relative to tetragonal Pa, uranium's fitted energy and O₂'s fitted energy.", "Another structure of this formula, one built by analogy with a form of PaPuO₄, in space group I4_1/amd, is level with the crystal, and has nearly the same volume.", "The relaxed crystal is itself among the listed phases, one built by analogy with a form of PaPuO₄.", "An order of the f orbitals strains the crystal by up to 0.2%, which is averaged out in the structure that is given.", "Occupations of the f shells' natural orbitals, out of 1 for each spin, with U = 1 eV on uranium: U, majority 0.93, 0.89, 0.74, 0.11, 0.04 × 2, 0.03 and minority 0.09, 0.03 × 4, 0.02 × 2. These 5f orbitals are found without spin–orbit coupling, which would mix them, so the real states are combinations of them.", "The electrons with a U may settle in several states, and this is the lowest that a search found in this cell. The orbitals with a U have less symmetry than the starting structure, and the atoms were free to follow.", "It has no gap, as the valence and conduction bands overlap, by at least 0.04 eV. r²SCAN puts the filled 5f levels of protactinium too high and the empty ones too low, which can close a gap, and then makes its magnetic order unreliable. Such salts are usually insulators, so the real crystal may well have a gap.", "With spin–orbit coupling it has no gap, as the valence and conduction bands, of both spins together, overlap by at least 0.08 eV. Without it there is none, as they overlap by at least 0.04 eV. The two overlaps come from different k-points, so a change in them needn't all be the coupling's."]}, "run_times": {"relaxation_and_ground_state": ["The learned potential PET-OMat, first guess at the structure, which DFT may not use (6 atoms): 8 s on 4 vCPUs (AMD EPYC).", "r²SCAN+U single point, 20 runs: from 16 s (6 atoms, 72 k-points, spin-polarised, light settings) to 3.4 min (6 atoms, 108 k-points, spin-polarised) on 4 vCPUs (Intel Xeon), summing to 20 min.", "r²SCAN+U single point, 5 runs (spin-polarised, light settings): from 15 s (12 atoms, 180 k-points) to 71 s (24 atoms, 90 k-points) on 16 vCPUs, summing to 4.3 min.", "r²SCAN+U search for the lowest filling of the orbitals, 3 runs (6 atoms, 32 k-points, spin-polarised, light settings): 12 s to 3.0 min each on 4 vCPUs (Intel Xeon), summing to 4.1 min.", "r²SCAN+U relaxation, 7 runs (spin-polarised): from 52 s (6 atoms, 500 k-points, 4 steps) to 2.3 min (12 atoms, 588 k-points, 4 steps) on 16 vCPUs, summing to 9.6 min.", "r²SCAN+U single point with band energies, 6 runs (6 atoms, 1,176 k-points, spin-polarised): from 27 s (bands at 30 k-points) to 60 s (bands at 650 k-points) on 16 vCPUs (Intel Xeon), summing to 4.4 min.", "r²SCAN+U single point with density of states (6 atoms, 216 k-points, 1,728-point k-mesh for the density of states, spin-polarised): 25 s on 16 vCPUs (Intel Xeon).", "r²SCAN+U+SOC single point with density of states (6 atoms, 216 k-points, 1,728-point k-mesh for the density of states): 2.6 min on 16 vCPUs (Intel Xeon).", "r²SCAN+U+SOC single point with band energies (6 atoms, 216 k-points, bands at 20 k-points): 5.5 min on 4 vCPUs (Intel Xeon).", "Together these used 7.7 vCPU-hours."]}}